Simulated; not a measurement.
{"property": "XPS core-level shifts at a defect", "host": "monoclinic ZrO₂", "formula": "ZrO2", "space_group": "P2_1/c", "defect": "Al on a site of Zr next to Al on a site of Zr", "symbol": "Al_Zr–Al_Zr(0)", "charge": 0, "series": ["Core-level shifts of Al in monoclinic ZrO₂", "Core-level shifts of the host's atoms around a guest on a site of Zr next to Al on a site of Zr in monoclinic ZrO₂"], "method": "Every value is calculated by DFT, and not measured, in the plane-wave PAW program VASP 6.6.1. The cell has 144 sites, on a lattice from r²SCAN in our DFT code, with one mean-value k-point, a cutoff of 410 eV and the PAW files Al_GW, O and Zr_sv. The start is the lowest state of this charge in an earlier search of many sites, shapes and spins, in r²SCAN and HSE06. Its relaxation is in the meta-GGA r²SCAN, as a closed shell. That state's bonds, charges and core levels are used to choose at most three atoms, within 5.5 Å of the defect. On that structure, r²SCAN, the screened hybrid HSE06 and the GGA PBEsol give each one's binding energy as the difference of two total energies (ΔSCF), without and with a whole core hole. Its electron leaves the cell, the valence electrons relax, and the atoms and the other core electrons are held. The hole has no spin, and there is no spin–orbit coupling. Such an energy holds a constant of the PAW file, so only its shift is given, from a reference in the same supercell. Our own code aligns each cell with the perfect one by its far atoms' core levels, and takes out the potential of a charged defect's images, as Kumagai and Oba's point charges (Phys. Rev. B 89, 195205) in the crystal's calculated static permittivity. Bader charges are from critic2, with the smooth valence density summed in the whole density's basins, so they can differ from all-electron ones. The warm-ups start from neutral atoms' density, which in a charged cell draws a harmless warning from VASP's mixer (BRMIX).", "definitions": "A positive shift is to a higher binding energy. It's that between two peaks of one sample, with one Fermi level, in the limit of few defects. A defect that moves the Fermi level also moves all the peaks together, which isn't counted. A charged defect's own potential is counted, with no screening by free carriers or by a nearby defect of the other sign. The initial-state part is from the Kohn–Sham core level in the ground state, and the screening part is the rest, which is negative where the electrons screen the hole better than at the reference. The final state is the one that an SCF with a closed shell reached, and there are no satellites, widths or intensities. Few atoms lie beside a dilute defect, so a shift doesn't show that its peak could be seen. A small v is a vacancy.", "lab_check": "This method missed its lab check, whose mark was a mean miss of 25%. On 36 shifts of a host's atom with one or two known bonds changed, r²SCAN's mean miss was 0.63 eV, or 56% of the measured shifts' mean size (59% in HSE06 and 52% in PBEsol). Of the 34 that were measured at 0.3 eV or more, it gave 33 the right sign and 1 almost no shift, but it gave the smaller shift of Si–H in silicon the wrong sign. All are lines of O, C, Si, Ge or As, so no metal's line was checked, and none was measured at a lone defect in a bulk crystal. They are of the same bond at a surface, at an interface or in a film, where its strain, screening and charge differ. Our shift was too large in 13 of the 14 where our defect was charged (mostly O–H), and too small in 15 of the 22 where it was neutral. On 6 shifts between two forms of a guest, mostly in heavily doped or implanted samples, r²SCAN's mean miss was 2.55 eV (89%), with every sign right. Most of that miss is from two shifts in SiO₂ between forms of opposite charge, which it made about 2.5 times too large.", "known_error": "In our tests in r²SCAN, a cell about twice as large moved 35 shifts at 16 charged defects by a mean 0.02 eV (1.5% of their mean size) and at most 0.08, and 12 shifts at 6 neutral ones by a mean 0.04 eV (6%) and at most 0.15, at a deep defect in silicon. A cutoff of 600 eV with harder PAW files for the light elements moved 20 shifts by a mean 0.01 eV (0.7%). Like atoms' core levels in the perfect cells differ by up to 0.04 eV, and mostly by under 0.01, so a shift of under 0.1 eV means little. Searching 61 defects again, with three times the random moves, found a lower state at 7 of their 183 stable charges (4%).", "notes": ["In our tests on a few gas molecules, the frozen core of this PAW file for Al put two Al 2p shifts a mean 0.15 eV (12%) off all-electron ΔSCF's in PySCF."], "lines": [{"line": "Al 2p", "atom": "Al1", "which": "the defect's own Al", "neighbours_in_r²SCAN": "6 O at 1.84 to 2.20 Å", "Bader_charge_in_r²SCAN_e": 2.51, "against": "the line of Al_Zr(-1) in the same crystal", "shift_eV": {"r²SCAN": -0.42, "HSE06": -0.43, "PBEsol": -0.39}, "agreement_between_methods": "The three methods agree on the sign. They span 0.04 eV, or 10% of their mean size.", "parts_in_r²SCAN_eV": {"initial_state": -0.47, "screening": 0.05}, "alignment_and_images_included_in_r²SCAN_eV": 0.07, "reference_sites_in_r²SCAN": [{"neighbours": "6 O at 1.86 to 2.14 Å", "Bader_charge_e": 2.52}]}, {"line": "O 1s", "atom": "O7", "which": "the O whose bonds the defect changes most, or one of several such, which is on or near a site of its own, 1.9 Å from the nearest part of the defect", "neighbours_in_r²SCAN": "1 O at 1.48 Å, 1 Al at 1.87 Å and 1 Zr at 2.38 Å", "Bader_charge_in_r²SCAN_e": -0.81, "against": "the line of O on the same kind of site in the perfect crystal", "shift_eV": {"r²SCAN": 2.05, "HSE06": 2.08, "PBEsol": 1.94}, "shift_from_the_mean_line_of_all_its_sites_eV": {"r²SCAN": 2.27, "HSE06": 2.33, "PBEsol": 2.16}, "agreement_between_methods": "The three methods agree on the sign. They span 0.14 eV, or 7% of their mean size.", "parts_in_r²SCAN_eV": {"initial_state": 1.74, "screening": 0.31}, "alignment_and_images_included_in_r²SCAN_eV": -0.18, "reference_sites_in_r²SCAN": [{"is_this_atom's": true, "share": 0.5, "neighbours": "4 Zr at 2.15 to 2.27 Å", "Bader_charge_e": -1.36, "shift_from_the_mean_eV": 0.22}, {"share": 0.5, "neighbours": "3 Zr at 2.05 to 2.16 Å", "Bader_charge_e": -1.3, "shift_from_the_mean_eV": -0.22}]}, {"line": "Zr 3d", "atom": "Zr17", "which": "the Zr whose bonds the defect changes most, or one of several such, which is on or near a site of its own, 3.6 Å from the nearest part of the defect", "neighbours_in_r²SCAN": "6 O at 2.00 to 2.26 Å", "Bader_charge_in_r²SCAN_e": 2.62, "against": "the line of Zr in the perfect crystal", "shift_eV": {"r²SCAN": 0.01, "HSE06": 0.03, "PBEsol": 0.01}, "agreement_between_methods": "The three methods agree that it's within 0.1 eV of zero. They span 0.02 eV.", "parts_in_r²SCAN_eV": {"initial_state": 0.03, "screening": -0.02}, "alignment_and_images_included_in_r²SCAN_eV": -0.18, "reference_sites_in_r²SCAN": [{"neighbours": "7 O at 2.05 to 2.27 Å", "Bader_charge_e": 2.66}]}], "structure_in_r²SCAN": {"shape": "One Al lies 0.39 Å from a 7-fold site of Zr, with 6 O at 1.84 to 2.20 Å. One Al lies 0.39 Å from a 7-fold site of Zr, with 6 O at 1.84 to 2.20 Å. Those two atoms are 4.35 Å apart. Of the host's other atoms, these have drawn together: O–O from 2.59 to 1.48 Å.", "largest_force_eV_per_Å": 0.03, "triplet_above_the_closed_shell_at_this_structure_and_k_point_eV": 3.39, "nearest_and_most_shifted_atoms": {"columns": "atom, x, y and z (Å from the defect's middle), Bader charge (e), and initial-state shift (eV; Al 2p, O 1s and Zr 3d) from its own site in the perfect crystal, or for one of the defect's own atoms from its reference", "rows": ["Al1 1.093 0.271 1.863 +2.51 -0.47", "Al2 -1.093 -0.271 -1.863 +2.51 -0.47", "O3 -1.696 -0.887 -3.485 -1.40 -0.16", "O4 1.696 0.887 3.486 -1.40 -0.16", "O5 -2.577 0.856 -1.875 -1.39 -0.29", "O6 2.577 -0.856 1.875 -1.39 -0.29", "O7 0.232 -0.556 0.427 -0.81 +1.74", "O8 -0.232 0.556 -0.427 -0.81 +1.74", "O9 -1.920 -1.641 -0.850 -1.40 -0.14", "O10 1.920 1.642 0.850 -1.40 -0.14", "O11 0.523 -1.313 -2.403 -1.44 -0.23", "O12 -0.523 1.313 2.404 -1.44 -0.23", "O13 -0.125 -1.326 2.757 -1.38 -0.19", "O14 0.126 1.326 -2.757 -1.38 -0.19", "Zr15 3.409 -0.237 3.751 +2.65 -0.15", "Zr16 -3.409 0.237 -3.750 +2.65 -0.15", "Zr17 1.381 -2.833 -1.183 +2.62 +0.03", "Zr18 3.711 2.762 1.101 +2.66 +0.19"]}, "references": {"Al_Zr(-1)": "One Al lies on a 7-fold site of Zr, with 6 O at 1.86 to 2.14 Å."}, "primitive_cell_Å": ["5.1534 0.0000 -0.0098", "0.0000 5.2249 0.0000", "-0.8617 0.0000 5.2606"], "supercell_matrix": [[-1, -2, -1], [1, -2, 1], [-2, 1, 1]], "nearest_image_Å": 12.5}, "run_times": ["r²SCAN relaxation in VASP, with core levels and a triplet's single point, 2 runs (144 atoms): 822 to 852 s each on 16 vCPUs (AMD EPYC).", "r²SCAN relaxation of the perfect cell in VASP, with core levels and Bader charges (144 atoms): 405 s on 16 vCPUs (AMD EPYC).", "r²SCAN single point in VASP, and its Bader charges in critic2, 3 runs (144 atoms): 170 to 312 s each on 16 vCPUs (AMD EPYC).", "r²SCAN single points without a core hole and with each, in VASP, from a semilocal warm-up, 4 runs (144 atoms): 380 to 937 s each on 16 vCPUs (AMD EPYC, Intel Xeon).", "HSE06 single point without a core hole, in VASP, from a semilocal warm-up, 3 runs (144 atoms): 1,101 to 1,351 s each on 16 vCPUs (AMD EPYC, Intel Xeon).", "HSE06 single point with a core hole, in VASP, from a semilocal warm-up, 7 runs (144 atoms): 1,031 to 1,404 s each on 16 vCPUs (AMD EPYC, Intel Xeon).", "PBEsol single points without a core hole and with each, in VASP, from a semilocal warm-up, 4 runs (144 atoms): 235 to 523 s each on 16 vCPUs (AMD EPYC, Intel Xeon).", "PBEsol single point without a core hole, in VASP, from a semilocal warm-up (144 atoms): 140 s on 16 vCPUs (AMD EPYC)."]}